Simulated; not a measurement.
{"formula": "SmScO3", "space_group": "Pnma", "property": "the elastic constants, and the bulk, shear and Young's moduli", "method": {"name": "small strains, starting from the crystal as relaxed in LDA", "program": "our DFT code", "run_in": "LDA", "as_run": ["Our DFT code strained the relaxed crystal, in LDA."], "in_general": "The cell is strained slightly along each independent direction, its atoms are relaxed, and the elastic constants are read from the stresses, in the ground state's own method and magnetic order. The moduli are Hill's means for a dense polycrystal at 0 K. They say how a perfect crystal gives at first, and nothing of when it yields or breaks. Our DFT code, VASP or ABINIT gives the forces and stresses, and our own scripts fit the constants to them. Outside our DFT code they also relax the atoms, and they correct VASP's stress for its cutoff.", "caveats": ["Our PAW files hold the 4f electrons of Sm in the core, as those of a trivalent ion, so its 4f moments and levels are left out unless a method treats that shell by name."]}, "notes": ["Our DFT code strained the relaxed crystal, in LDA."], "values": {"bulk_modulus_in_GPa": 191, "shear_modulus_in_GPa": 91, "Young's_modulus_in_GPa": 236}, "structure": {"cell": {"a": 5.701, "b": 7.835, "c": 5.433}, "sites": [["Sm", "4c", 0.062, 0.25, 0.482], ["Sc", "4a", 0, 0, 0], ["O", "4c", 0.4548, 0.25, 0.6168], ["O", "8d", 0.1974, 0.5612, 0.6953]], "relaxed_in": "LDA", "starting_structure": "a measured one from the Crystallography Open Database"}, "notes_on_the_results": {"notes": ["Elastic constants in GPa (atoms relaxed under strains of about 1%, x along a and y in the plane of a and b): C₁₁ = 328, C₁₂ = 132, C₁₃ = 149, C₂₂ = 277, C₂₃ = 125, C₃₃ = 308, C₄₄ = 88.7, C₅₅ = 90.6, C₆₆ = 110.", "A polycrystal, by Hill's mean: bulk modulus 191 GPa, shear modulus 91.2 GPa, Young's modulus 236 GPa, Poisson's ratio 0.29."]}, "run_times": {"this_calculation": ["Our DFT code, LDA relaxation in a fixed cell for the elastic constants, 6 runs (20 atoms, 72 k-points): from 10 s (5 steps) to 22 s (6 steps) on 16 vCPUs (AMD EPYC), summing to 92 s.", "Our DFT code, LDA relaxation in a fixed cell for the elastic constants (20 atoms, 72 k-points, 1 step): 7 s on 4 vCPUs (AMD EPYC).", "Together these used 25 vCPU-minutes."]}}